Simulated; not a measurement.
{"formula": "MgAg3Al", "space_group": "P2_1/c", "property": "plasma frequency and Fermi velocity", "method": {"name": "r²SCAN", "program": "The DFT code and BoltzTraP2 26.3.1", "known_error": "In our tests on 28 metals, its plasma frequencies missed the measured ones by 13% in the median and were mostly too high, most of all in the magnets Fe and FeSn, at 1.7 and 2.6 times the measured."}, "notes": ["BoltzTraP2 interpolated the bands from 10116 irreducible k-points. The sums over the Fermi surface are at 300 K, without spin–orbit coupling. The plasma frequency is Drude's, unscreened. All electrons are taken to have one mean free path λ, which isn't calculated. Correlations that make electrons heavier are left out."], "structure": {"cell": {"a": 7.53, "b": 5.124, "c": 9.567, "beta": 112.57}, "sites": [["Mg", "4e", 0.2413, 0.1572, 0.0065], ["Ag", "4e", 0.0479, 0.1594, 0.2052], ["Ag", "4e", 0.1591, 0.6576, 0.0973], ["Ag", "4e", 0.4516, 0.1721, 0.8152], ["Al", "4e", 0.3456, 0.656, 0.8854]], "relaxed_in": "r²SCAN", "starting_structure": "a calculated one from the Alexandria database"}, "values": {"plasma_frequency_eV": 5.88, "rms_fermi_velocity_1e5_m_per_s": 8.84, "resistivity_times_mean_free_path_1e-16_ohm_m2": 13.4, "lowest_plasma_frequency_eV": 5.33, "highest_plasma_frequency_eV": 6.32, "resistivity_times_mean_free_path_along_best_axis_1e-16_ohm_m2": 12.2, "resistivity_times_mean_free_path_along_worst_axis_1e-16_ohm_m2": 15.5}, "ground_state": {"method": "r²SCAN", "program": "dft", "energy_above_hull_meV_per_atom": 23, "magnetic_order": "none"}, "notes_on_the_results": {"notes": ["The plasma frequency is 6.32 eV at 6° from [101], 5.95 along b and 5.33 at 9° from [10−1], with a root mean square of 5.88. On their own k-mesh, these sums have 0.29 states per eV and atom at the Fermi level.", "The resistivity times λ is 12.2 × 10⁻¹⁶ Ω m² along [101], 12.9 along b and 15.5 at 16° from [10−1], with a harmonic mean of 13.4."]}, "run_times": {"this_property": ["r²SCAN single point with band energies, 33 runs (20 atoms, 150 k-points): from 17 s (bands at 72 k-points) to 2.2 min (bands at 632 k-points) on 16 vCPUs, summing to 37 min.", "BoltzTraP2, band interpolation and Boltzmann transport, 4 runs (20 atoms, 8 bands): from 10 s (72 irreducible k-points) to 19 s (1,278 irreducible k-points) on 4 vCPUs (AMD EPYC), summing to 58 s.", "BoltzTraP2, band interpolation and Boltzmann transport, 2 runs (20 atoms, 8 bands): 41 s (3,640 irreducible k-points) and 4.8 min (10,116 irreducible k-points) on 32 vCPUs (Intel Xeon).", "Together these used 13 vCPU-hours."]}}